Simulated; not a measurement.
{"formula": "AgBi5Se8", "space_group": "F-43m", "property": "band gap under pressure", "method": {"name": "r²SCAN+rVV10, from cells of slightly less and more volume with the shape and atoms relaxed, at 0 K", "program": "dft", "known_error": "In our tests of r²SCAN on nine mostly stiff crystals without moments, the gap's dE/d ln V was on average 1.0 eV from the measured one and its dE/dP 7 meV per GPa, though a soft crystal's error per GPa can be many times that."}, "notes": ["The slopes leave out spin–orbit coupling, which can change them.", "The remaining notes are on the crystal's structure and ground state.", "r²SCAN+rVV10 puts Cu's and Ag's filled d levels too high, so such a compound's gap is typically 0.6 to 1.1 eV too narrow, and can close.", "With spin–orbit coupling a gap in r²SCAN+rVV10 is usually too narrow, so it needn't be nearer the real one than the gap without."], "caution": "Some of these results are doubtful; see the notes after them.", "values": {"gap_slope_with_pressure_meV_per_GPa": -8.3, "gap_slope_with_log_volume_eV": 0.43, "least_direct_gap_slope_with_log_volume_eV": 0.12, "hydrostatic_bulk_modulus_GPa": 51.5}, "structure": {"cell": {"a": 12.026}, "sites": [["Ag", "4a", 0, 0, 0], ["Bi", "4c", 0.25, 0.25, 0.25], ["Bi", "16e", 0.6299, 0.6299, 0.6299], ["Se", "16e", 0.3832, 0.3832, 0.3832], ["Se", "16e", 0.8711, 0.8711, 0.8711]], "relaxed_in": "r²SCAN+rVV10", "starting_structure": "a calculated one from the Alexandria database"}, "ground_state": {"method": "r²SCAN+rVV10", "program": "dft", "energy_above_hull_meV_per_atom": 69, "band_gap_eV": 1.34, "band_gap_with_spin_orbit_eV": 0.93, "magnetic_order": "none"}, "notes_on_the_results": {"notes": ["With 2% less and more volume (steps of 0.02 in ln V), and the shape and atoms relaxed, the pressure changes by +1.08 and −0.98 GPa, which is a bulk modulus of 51.5 GPa.", "The r²SCAN+rVV10 gap changes by −9 meV when squeezed and by +8 meV when stretched, so dE/d ln V is 0.43 eV and dE/dP is −8.3 meV per GPa.", "The least direct gap changes by −4 meV when squeezed and by +1 meV when stretched, so its dE/d ln V is 0.12 eV and its dE/dP is −2.4 meV per GPa. The two sides differ, so that slope is rough.", "A slope of under 1 eV in the volume is within the method's error, so even its sign is unsure."]}, "run_times": {"this_property": ["r²SCAN+rVV10 relaxation in a fixed cell, 3 runs (14 atoms, 5×5×5 k-mesh): from 15 s (3 steps) to 27 s (4 steps) on 16 vCPUs (AMD EPYC), summing to 69 s.", "r²SCAN+rVV10 single point with band energies, 3 runs (14 atoms, 3×3×3 k-mesh, bands at 12 k-points): 26 to 27 s each on 4 vCPUs (AMD EPYC), summing to 79 s.", "Together these used 24 vCPU-minutes."]}}